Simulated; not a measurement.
{"formula": "Ti4GaSnN2", "space_group": "P-6m2", "property": "optical response and colour of a metal", "method": {"name": "r²SCAN", "program": "dft", "known_error": "In our tests on 21 metals, its reflectance near 633 nm missed the measured one by 4 percentage points in the median, but by 19 to 28 in copper, TiN and AuAl₂, and in an earlier test by 38 in VN."}, "notes": ["The spectrum is that of independent particles, without local fields or spin–orbit coupling. The free electrons' damping isn't calculated, but taken as 0.1 eV. The transitions between bands are smeared by 0.1 eV, and their lifetimes, which would smooth peaks and dips, are left out.", "A reflectance is a flat surface's at normal incidence, and the colour is that of its mirror reflection in daylight. They and ε are means over polarisations. The film is free-standing and has that mean ε, and the sunlight is AM1.5G. The sphere is far smaller than the wavelength, and a value for a range is a mean over photon energy.", "The lowest plasmon is taken as the first energy at which ε₁ rises through zero with an ε₂ under 2, or under 5 if that zero is sharp. The strongest peak of energy loss can lie far higher. Over 8 eV ε₁ often grazes zero, so the plasmon can be many eV wide, and another zero could have counted. Its energy hasn't been tested against measurement."], "structure": {"cell": {"a": 3.047, "c": 13.513}, "sites": [["Ti", "2g", 0, 0, 0.3279], ["Ti", "2h", "1/3", "2/3", 0.159], ["Ga", "1a", 0, 0, 0], ["Sn", "1d", "1/3", "2/3", 0.5], ["N", "2i", "2/3", "1/3", 0.2421]], "relaxed_in": "r²SCAN", "starting_structure": "a calculated one from the Open Quantum Materials Database"}, "values": {"unscreened_plasma_energy_of_free_electrons_eV": 3.98, "least_unscreened_plasma_energy_over_polarisations_eV": 2.88, "polarisation_of_plasmon_and_onset": "across c", "lowest_plasmon_eV": 15.11, "interband_onset_eV": null, "reflectance_percent": {"450 nm": 50, "550 nm": 54, "633 nm": 54, "650 nm": 53}, "permittivity_at_633_nm": {"ε1": 3.9, "ε2": 23}, "interband_ε2": {"0.5 eV": 64, "0.75 eV": 45, "1 eV": 30, "1.25 eV": 21, "1.5 eV": 20, "2 eV": 23, "3 eV": 13, "5 eV": 12}, "colour_CIELAB": {"L*": 79, "a*": -2, "b*": 4, "C*": 5}, "sunlight_absorbed_by_an_opaque_piece_percent": 44, "daylight_through_a_10_nm_film_percent": 21, "width_of_hyperbolic_range_eV": 0.0, "absorption_of_a_small_sphere_in_water_um2_per_um3": {"400 to 700 nm": 15, "700 to 1350 nm": 5.8}, "mean_interband_ε2_from_800_to_2500_nm": 34}, "ground_state": {"method": "r²SCAN", "program": "dft", "energy_above_hull_meV_per_atom": 24, "magnetic_order": "none"}, "notes_on_the_results": {"notes": ["The free electrons' plasma energy is 3.98 eV (4.4 across c and 2.9 along c). The plasmon is given for light polarised across c, where the crystal conducts best. That polarisation's ε₁ first rises through zero at 1.39 eV, but with an ε₂ of 20 that is too damped to count as a plasmon. The lowest zero that is sharp, or has little loss, is the plasmon at 15.11 eV.", "Up to 8 eV, the mean ε₂ of the transitions between bands has local peaks of 14 at 3.8 eV, 13 at 5.2 eV and 7.6 at 7.3 eV. For light polarised across c, the ε₂ of the transitions between bands is already over 1 at 0.3 eV, the lowest energy that is looked at, so no onset is given. A clear window, in which it stays under 1 just above the plasmon, is looked for only where the plasmon lies under 5 eV.", "The absorption of a small sphere of it in water has no strong, clear peak between 0.5 and 5 eV, but rises to 41 μm² per μm³ by 5 eV. The sphere's plasmon needs ε₁ near −3.5 and a small ε₂.", "From 4.22 eV to 5.17 eV, ε₁ is negative for one polarisation and positive for another, and that is the widest of several such stretches. But to count as hyperbolic it has to be larger in size than ε₂ in both, and no such range is 0.05 eV wide. Within that stretch it comes nearest at 4.76 eV, where ε is −2.7 + 10i across c and 6.2 + 8.9i along c."]}, "run_times": {"this_property": ["r²SCAN single point with independent-particle optics (8 atoms, 784 k-points, 99 bands, k·p interpolation between the k-points): 85 s on 4 vCPUs (AMD EPYC)."]}}